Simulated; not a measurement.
{"formula": "FeNi2Rh5", "space_group": "I4/mmm", "property": "orbital make-up of the electronic states", "method": {"name": "r²SCAN, with Löwdin's projections of the states", "program": "our DFT code", "known_error": "In our tests on 61 crystals, our DFT code and VASP agreed within 0.05 eV on a centre and 1 point on a share nine times in ten, but another choice of orbitals often changes a share by 10 to 60% of itself, and typically moves a centre by 0.1 eV, or by 0.3 for an early metal's d and 0.7 for a metal's p."}, "notes": ["Our DFT code projects the states on free atoms' orbitals, made orthogonal by Löwdin's method, and our own script averages over energy, so counts and shares are approximate.", "A shell's centre is the mean energy of the middle 80% of its filled states, over all its element's atoms, and its marks are the means around their 10% and 90% points. Its count includes its share of the bonds, so a formally empty shell has one too.", "Energies are from the Fermi level, and states are counted down to −12 eV. A shell may have gaps between its marks, so its centre is a mean and needn't be a level. Weight in a distant band can pull a mark far out, and the centre too.", "Densities of states are of both spins, and are converged to about 5%, except beside narrow peaks and in dips. Those at the Fermi level are averaged over about 0.1 eV, so beside a steep edge they take in its tail.", "The rest of the states lies in shells that aren't named, such as most elements' outer s, or in no orbital, as between the atoms. Most metals' empty p shells aren't projected on, so their neighbours' counts and shares take in part of that weight.", "The remaining notes are on the crystal's structure and ground state.", "r²SCAN puts the magnetic metals Cr, Fe and Co too low in energy beside many of their compounds, so one that has been made can seem unstable, most of all where that element is among its competing phases.", "r²SCAN can give a metal moments that are too large, or that the real one lacks, and can choose the wrong order."], "values": {"filled_shells": {"Fe 3d": {"electrons_per_atom": 6.4, "centre_eV": -3.5, "lower_mark_eV": -5.4, "upper_mark_eV": -0.9}, "Ni 3d": {"electrons_per_atom": 8.7, "centre_eV": -2.17, "lower_mark_eV": -4.2, "upper_mark_eV": -0.6}, "Rh 4d": {"electrons_per_atom": 8.3, "centre_eV": -2.9, "lower_mark_eV": -5.2, "upper_mark_eV": -0.6}}, "states_at_the_fermi_level_per_eV_per_atom": 0.95, "mean_states_per_eV_per_atom_in_ranges_from_the_fermi_level": {"−1.5 to 0 eV": 1.57, "−0.3 to 0 eV": 1.18, "0 to 0.3 eV": 0.93, "0 to 1.5 eV": 0.88}, "shares_at_the_fermi_level_percent": {"Rh 4d": 61, "Ni 3d": 27, "Fe 3d": 4, "the rest": 7}, "states_at_the_fermi_level_per_eV_per_atom_of_its_element": {"Fe 3d": 0.32, "Ni 3d": 1.03, "Rh 4d": 0.93}}, "structure": {"cell": {"a": 3.747, "c": 14.722}, "sites": [["Fe", "2a", 0, 0, 0], ["Ni", "4e", 0, 0, 0.2507], ["Rh", "2b", 0, 0, 0.5], ["Rh", "8g", 0, 0.5, 0.129]], "relaxed_in": "r²SCAN", "starting_structure": "a calculated one from the Alexandria database"}, "ground_state": {"method": "r²SCAN", "program": "our DFT code", "energy_above_hull_meV_per_atom": 43, "magnetic_order": "ferromagnetic"}, "notes_on_the_results": {"notes": ["Within 1.5 eV of the Fermi level the density of states, per eV and atom and averaged over about 0.1 eV, is highest (1.81) at −0.65 eV. Within 1.5 eV of the Fermi level it is lowest (0.68) at +0.75 eV."]}, "run_times": {"this_property": ["Our DFT code, r²SCAN single point with density of states (8 atoms, 10×10×10 k-mesh, 18×18×18 k-mesh for the density of states, spin-polarised): 79 s on 16 vCPUs (AMD EPYC)."]}}